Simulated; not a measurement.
{"formula": "Cd4TeSe3", "space_group": "R3m", "property": "surface energy and band edges", "of": {"face": "(1 0 -1 1)", "terminations": ["Te, with Cd at 0.25 Å beneath it as cut", "Cd, with Se at 0.23 Å, Cd at 0.96 Å, Se at 1.19 Å, Cd at 1.91 Å and Se at 2.15 Å beneath it as cut"]}, "method": {"name": "r²SCAN+rVV10 on a slab", "program": "dft"}, "notes": ["The cut breaks 6.3 Cd–Se (2.66 to 2.67 Å) and 1.6 Cd–Te (2.77 Å) bonds per nm², for the two new faces together.", "The slab's two sides differ, so its energy and stress are their means, and any pair of numbers is in the order of the terminations.", "The slab is bare and stoichiometric. A learned potential (PET-OMat) chose its cut.", "The values leave out spin–orbit coupling.", "The remaining notes are on the crystal's structure and ground state.", "The ground state's two gaps alone don't show whether spin–orbit coupling has inverted the bands.", "With spin–orbit coupling a gap in r²SCAN+rVV10 is usually too narrow, unless the bands are inverted, so it needn't be nearer the real one than the gap without."], "caution": "Some of these results are doubtful; see the notes after them.", "values": {"mean_surface_energy_J_per_m2": null, "ionisation_energy_eV": null, "electron_affinity_eV": null}, "structure": {"cell": {"a": 4.388, "c": 42.991}, "sites": [["Cd", "3a", 0, 0, 0], ["Cd", "3a", 0, 0, 0.2419], ["Cd", "3a", 0, 0, 0.4943], ["Cd", "3a", 0, 0, 0.747], ["Te", "3a", 0, 0, 0.3074], ["Se", "3a", 0, 0, 0.0612], ["Se", "3a", 0, 0, 0.5559], ["Se", "3a", 0, 0, 0.8085]], "relaxed_in": "r²SCAN+rVV10", "starting_structure": "a calculated one from the Alexandria database", "slab": {"atoms": 80, "thickness_A": 18.9, "surface_cell": {"a": 8.78, "b": 14.55, "gamma": 98.7}}}, "ground_state": {"method": "r²SCAN+rVV10", "program": "dft", "energy_above_hull_meV_per_atom": 14, "magnetic_order": "none"}, "notes_on_the_results": {"notes": ["As cut, the slab seems to have an electric field inside, from a polar cut or from charge that passes between its sides, and it wasn't relaxed. Another termination of this face needn't have one. Such a field tilts a slab's levels, and makes its energy depend on its thickness. So its figures are unreliable, and none is given as a value.", "The remaining notes are on the crystal's structure and ground state.", "Another structure of this formula, one from the Materials Project in space group Pmm2, lies 6 meV per atom below the crystal.", "In r²SCAN+rVV10, a gap as narrow as this crystal's is often half the real one, or less."], "on_the_method": {"known_error": "None applies, since it gives no value."}}, "run_times": {"this_property": ["The learned potential PET-OMat, first guess at the structure, which DFT may not use (8 atoms): 12 s on 4 vCPUs (Intel Xeon).", "The learned potential PET-OMat, screening and relaxations of candidate slabs, 4 runs (at most 128 atoms): from 43 s (1 face) to 3.4 min (13 faces) on 16 vCPUs (AMD EPYC), summing to 7.0 min.", "r²SCAN+rVV10 relaxation in a fixed cell, 4 runs (6 k-points, cell with vacuum): from 57 s (40 atoms, 4 steps) to 2.1 min (64 atoms, 4 steps) on 16 vCPUs (AMD EPYC), summing to 6.2 min.", "r²SCAN+rVV10 single point, 20 runs: from 18 s (8 atoms, 224 k-points) to 15 min (64 atoms, 32 k-points, cell with vacuum) on 16 vCPUs, summing to 58 min.", "r²SCAN+rVV10 single point, 3 runs: from 31 s (8 atoms, 128 k-points) to 81 s (16 atoms, 63 k-points) on 4 vCPUs (AMD EPYC), summing to 2.5 min.", "r²SCAN+rVV10 single point with band energies, 2 runs (64 atoms, cell with vacuum): 4.6 min (8 k-points, bands at 17 k-points) and 4.8 min (14 k-points, bands at 15 k-points) on 16 vCPUs (AMD EPYC).", "r²SCAN+rVV10 single point with band energies (8 atoms, 100 k-points, bands at 1 k-point): 12 s on 4 vCPUs (AMD EPYC).", "HSE06 single point (8 atoms, 100 k-points): 27 s on 16 vCPUs (AMD EPYC).", "HSE06 single point (40 atoms, 6 k-points, cell with vacuum): 29 min on 32 vCPUs (AMD EPYC).", "HSE06 single point (40 atoms, 4 k-points, cell with vacuum): 51 min on 16 vCPUs (AMD EPYC).", "Together these used 51 vCPU-hours.", "These runs were for 6 cuts of its faces together."]}}